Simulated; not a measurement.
{"formula": "MgO", "space_group": "Fm-3m", "property": "a dopant's or impurity's charge states, levels and formation energy", "of": {"defect": "Ti on Mg's site"}, "series": ["Guests on Mg's site in MgO (Fm-3m)", "Ti on Mg's site in different crystals"], "results": {"r²SCAN": {"method": {"name": "r²SCAN supercell at one k-point, searched from several starting structures in PBEsol, corrected for its size, and set against HSE06's band edges, with the energies of the states that are stable or nearly so from a larger supercell of 160 atoms", "program": "VASP 6.6.1 for the supercells and the alignment of the band edges, and our DFT code for the host's permittivities, gap in HSE06 and competing phases, with our own scripts for the search, the relaxations and the size correction", "known_error": "As it's run here, against 45 measured levels of 3d metals on a site (19 in Si or Ge), this method was 0.21 eV off on average, or 17% of the gap (101% at worst), and mostly too high, where guessing mid-gap is 24% off. Any that it didn't find in the gap (8) count as at its edge. That missed our pass mark, since it often mistook the change from one guest to another. As it's run here, 30 levels of 3d metals were 0.19 eV from measured ones on average, or 22% of their mean depth, and mostly too high. Any that it didn't find in the gap (1) count as at its edge. The tests of the method as it's run here weren't blind: the calculation, and our rules for which values count, were refined after results on those cases had been seen, though nothing was fitted to them. With earlier builds and no larger supercell, a blind test passed our mark on 28 levels of Ti to Cu, nearly all in tetrahedral semiconductors, whose depths were 0.18 eV from measured ones on average (21% of the mean depth), though both in gaps of over 3.5 eV were 0.8 eV too high. Formation energies were checked only for 8 interstitial 3d metals in Si, and were 0.43 eV (16%) from measured ones on average, and mostly too low.", "formation_energies": "They are VASP's, all lowered by 0.22 eV, which is our DFT code's difference from it on single points at a charge of +2, each with its own elements. That is because VASP's PAW files here are lighter."}, "values": {"host_band_gap_in_HSE06_eV": 6.54, "stable_charges": [2, 1, 0], "transition_levels": [{"charges": "+2/+1", "above_valence_band_eV": 3.4, "below_conduction_band_eV": 3.14}, {"charges": "+1/0", "above_valence_band_eV": 5.0, "below_conduction_band_eV": 1.54}], "formation_energy_with_fermi_level_at_valence_band_top_eV": {"+2": -6.94, "+1": -3.54, "0": 1.46, "-1": 8.25}, "formation_energy_with_fermi_level_in_mid_gap_eV": -0.4, "growth_for_these_energies": {"favours_the_defect": "most", "chemical_potentials_from_elements_at_0_K_eV": {"Ti": -0.35, "Mg": -0.67}, "in_equilibrium_with": ["solid TiO from the Materials Project"]}, "unpaired_electrons": {"+2": 0, "+1": 1, "0": 2}, "capture_of_a_carrier": {"charge_before": 1, "captures": "hole", "zero_phonon_line_eV": 3.4, "relaxation_energy_eV": 1.13, "mean_phonon_energy_meV": 76, "huang_rhys_factor": 14.9, "classical_barrier_to_nonradiative_capture_eV": 1.13, "emission_peak_if_radiative_eV": 2.26, "emission_width_at_300_K_eV": 0.73}}, "bader_charges": {"method": "Bader's partition of r²SCAN's density in our DFT code, on VASP's structures and spins, in units of e. They are usually much smaller than formal charges.", "by_the_cell's_charge": {"+2": {"guest": 2.33, "atom_that_it_replaces": 1.74, "nearest_neighbours": [{"element": "O", "count": 6, "mean_charge": -1.57, "in_the_perfect_crystal": -1.74}]}, "+1": {"guest": 1.97, "atom_that_it_replaces": 1.74, "nearest_neighbours": [{"element": "O", "count": 6, "mean_charge": -1.65, "in_the_perfect_crystal": -1.74}]}, "0": {"guest": 1.48, "atom_that_it_replaces": 1.74, "nearest_neighbours": [{"element": "O", "count": 6, "mean_charge": -1.7, "in_the_perfect_crystal": -1.74}]}}}, "second_code": {"method": "Our DFT code repeated the stable states in r²SCAN as single points on VASP's structures and spins, with its own PAW files and its own energies of the elements. It then searched each for a lower electronic state, with the spin free and the atoms held. The structures, the band edges, any change in a larger supercell and any hydrogen-like estimate are taken from the first calculation, so those aren't checked.", "levels_above_valence_band": {"(+2/+1)": {"VASP_eV": 3.4, "dft_eV": 3.41, "difference_as_percent_of_the_gap": 0.3}, "(+1/0)": {"VASP_eV": 5.0, "dft_eV": 5.06, "difference_as_percent_of_the_gap": 0.8}}, "formation_energy_from_the_elements_in_mid_gap": {"dft_eV": -0.08, "difference_as_percent": -161.3}, "search_by_charge": {"+2": "It found no state more than 0.05 eV lower.", "+1": "It found no state more than 0.05 eV lower.", "0": "It found no state more than 0.05 eV lower."}}, "g0w0": {"method": "Our DFT code ran G₀W₀ from r²SCAN, without spin–orbit coupling, on the host's own cell, with a k-mesh of 5×5×5, and on the defect's closed shells, with the supercell's 78 sites and one k-point. A closed shell's quasiparticle gives the level with the atoms held, and our own code corrects that for the cell's size, taking its charge as a point. VASP's energy of the relaxation that follows is added where an electron leaves, and subtracted where one arrives. A level that takes several electrons at once is the mean of its steps. These levels weren't converged in the cell's size or checked against measurements, and a d or f level can depend strongly on the functional from which G₀W₀ starts.", "host's_gap_eV": 8.15, "levels": {"(+2/+1)": {"r²SCAN's_level_as_percent_of_HSE06's_gap": 52, "G₀W₀'s_level_above_its_valence_band_eV": 3.75, "as_percent_of_its_gap": 46, "steps": [{"from_charge": 2, "to_charge": 1, "G₀W₀'s_level_with_the_atoms_held_eV": 4.94, "r²SCAN's_relaxation_energy_eV": 1.27, "change_in_a_larger_supercell_eV": 0.08}]}}}}, "HSE06": {"method": {"name": "HSE06 supercell at one k-point, with the atoms relaxed from where r²SCAN left them after a search in PBEsol, and corrected for its size, with r²SCAN's changes of energy in a larger supercell of 160 atoms", "program": "Our DFT code, after the semilocal runs in VASP 6.6.1, with our own scripts for the search, the relaxations and the size correction", "known_error": "As it's run here, against 45 measured levels of 3d metals on a site (19 in Si or Ge), this method was 0.18 eV off on average, or 16% of the gap (101% at worst), where guessing mid-gap is 24% off. Any that it didn't find in the gap (7) count as at its edge. That missed our pass mark, since it often mistook the change from one guest to another. As it's run here, 30 levels of 3d metals were 0.18 eV from measured ones on average, or 21% of their mean depth. Any that it didn't find in the gap (5) count as at its edge. The tests of the method as it's run here weren't blind: the calculation, and our rules for which values count, were refined after results on those cases had been seen, though nothing was fitted to them."}, "values": {"host_band_gap_eV": 6.54, "stable_charges": [2, 1, 0], "transition_levels": [{"charges": "+2/+1", "above_valence_band_eV": 3.06, "below_conduction_band_eV": 3.48}, {"charges": "+1/0", "above_valence_band_eV": 4.94, "below_conduction_band_eV": 1.6}], "capture_of_a_carrier": {"charge_before": 2, "captures": "electron", "zero_phonon_line_eV": 3.48, "relaxation_energy_eV": 1.32, "mean_phonon_energy_meV": 82, "huang_rhys_factor": 16.1, "classical_barrier_to_nonradiative_capture_eV": 0.88, "emission_peak_if_radiative_eV": 2.16, "emission_width_at_300_K_eV": 0.81}}}, "DD-RSH-CAM": {"method": {"name": "DD-RSH-CAM supercell at one k-point, with the atoms relaxed from where r²SCAN left them after a search in PBEsol, and corrected for its size, with r²SCAN's changes of energy in a larger supercell of 160 atoms", "program": "Our DFT code, after the semilocal runs in VASP 6.6.1, with our own scripts for the search, the relaxations and the size correction", "known_error": "As it's run here, against 42 measured levels of 3d metals on a site (19 in Si or Ge), this method was 0.23 eV off on average, or 19% of the gap (89% at worst), where guessing mid-gap is 24% off. Any that it didn't find in the gap (7) count as at its edge. That missed our pass mark, since it often mistook the change from one guest to another. It gave no value for 3 more. As it's run here, 27 levels of 3d metals were 0.44 eV from measured ones on average, or 51% of their mean depth. We count that as a miss. Any that it didn't find in the gap (7) count as at its edge. It gave no value for 3 more, which may be the harder ones. The tests of the method as it's run here weren't blind: the calculation, and our rules for which values count, were refined after results on those cases had been seen, though nothing was fitted to them."}, "values": {"host_band_gap_eV": 8.53, "stable_charges": [2, 1, 0, -1], "transition_levels": [{"charges": "+2/+1", "above_valence_band_eV": 4.04, "below_conduction_band_eV": 4.49}, {"charges": "+1/0", "above_valence_band_eV": 6.23, "below_conduction_band_eV": 2.29}, {"charges": "0/-1", "above_valence_band_eV": 8.52, "below_conduction_band_eV": 0.01}], "capture_of_a_carrier": {"charge_before": 2, "captures": "electron", "zero_phonon_line_eV": 4.49, "relaxation_energy_eV": 1.47, "mean_phonon_energy_meV": 84, "huang_rhys_factor": 17.5, "classical_barrier_to_nonradiative_capture_eV": 1.55, "emission_peak_if_radiative_eV": 3.02, "emission_width_at_300_K_eV": 0.86}}}}, "formation_energy_from_the_elements_in_mid_gap": {"about": "The guest comes from its element at 0 K, and any atom that it replaces returns to its own, so no compound limits their chemical potentials. The Fermi level is in the middle of HSE06's gap, and each method has its own lowest charge there. The elements have r²SCAN's structures and magnetic orders in each method, but for weak moments and moves worth under 0.05 eV, and any change that r²SCAN found in a larger supercell is added in each. Unless it's noted otherwise, the r²SCAN and rev-vdW-DF2 values are VASP's, shifted by our DFT code's difference from it on single points in r²SCAN. The HSE06 value comes from the same code and supercells as its levels, with no dispersion forces. The rev-vdW-DF2 value comes from single points in VASP on r²SCAN's structures and spins, at each charge within 0.5 eV of the lowest in r²SCAN. HSE06's and rev-vdW-DF2's formation energies haven't been checked against measurements. The charge in mid-gap is +2 in r²SCAN, +1 in HSE06, +2 in rev-vdW-DF2. HSE06's value rests on elemental Ti, and a hybrid is poorly suited to a metal with partly filled d bands. The shift of VASP's values is 0.22 eV downwards.", "r²SCAN": {"program": "VASP, shifted towards our DFT code", "charge": 2, "energy_eV": -0.08}, "HSE06": {"program": "our DFT code", "charge": 1, "energy_eV": -0.41, "by_charge_with_fermi_level_at_valence_band_top_eV": {"+2": -6.74, "+1": -3.68, "0": 1.25}}, "rev-vdW-DF2": {"program": "VASP, shifted towards our DFT code", "charge": 2, "energy_eV": 0.06}, "agreement": {"on_the_sign": "too near zero to tell", "spread_eV": 0.47, "spread_as_percent_of_the_mean_size": 256}}, "explaining_quantities": {"about": "These are for the first supercell, and the charges that came out stable, except those whose energy is only an estimate. Each functional relaxes from the last one's structure, and stops once it's predicted to gain under 8 meV more (16 in r²SCAN, after its first step), so distances may be a few hundredths of an Å off its own minimum, or still the last one's. One k-point can split bonds that should be equal, by as much as 6% for a soft centre in a narrow gap, and so a splitting of that size doesn't show a real distortion. A guest's move off its site may be false too. Orbitals are Kohn–Sham ones at the supercell's one k-point, which misses the band edges, and count from that functional's own valence-band top with no correction for the cell's charge, so they aren't transition levels. The nearest atoms needn't all be bonded.", "host_band_edges_on_r²SCAN's_structure_with_the_mean_potentials_aligned": {"r²SCAN": {"valence_band_top_eV": 0.0, "conduction_band_bottom_eV": 5.66}, "HSE06": {"valence_band_top_eV": -0.84, "conduction_band_bottom_eV": 5.7}}, "host_static_permittivity_in_r²SCAN_principal_values": [9.8, 9.8, 9.8], "r²SCAN": {"moments_and_shares": "within VASP's atomic spheres", "nearest_atoms_of_the_replaced_atom_Å": {"O": [2.1, 2.1, 2.1, 2.1, 2.1, 2.1]}, "by_charge": {"+2": {"no_atom_moved_in_this_functional": true, "nearest_atoms_Å": {"O": [1.99, 1.99, 1.99, 1.99, 1.99, 1.99]}, "guest_off_its_site_Å": 0.0, "largest_move_of_a_host_atom_Å": 0.12, "the_cell's_moment_μB": 0, "highest_filled_orbital": {"eV": -0.28, "percent_on_the_guest": 0}, "lowest_empty_orbital": {"eV": 3.1, "percent_on_the_guest": 88}}, "+1": {"no_atom_moved_in_this_functional": true, "nearest_atoms_Å": {"O": [2.02, 2.02, 2.1, 2.1, 2.1, 2.1]}, "guest_off_its_site_Å": 0.0, "largest_move_of_a_host_atom_Å": 0.08, "the_cell's_moment_μB": 1, "moment_on_the_guest_μB": 0.89, "highest_filled_orbital": {"eV": 3.29, "percent_on_the_guest": 88}, "lowest_empty_orbital": {"eV": 4.22, "percent_on_the_guest": 90}}, "0": {"nearest_atoms_Å": {"O": [2.17, 2.17, 2.17, 2.17, 2.18, 2.17]}, "guest_off_its_site_Å": 0.0, "largest_move_of_a_host_atom_Å": 0.07, "the_cell's_moment_μB": 2, "moment_on_the_guest_μB": 1.66, "highest_filled_orbital": {"eV": 4.57, "percent_on_the_guest": 91}, "lowest_empty_orbital": {"eV": 5.54, "percent_on_the_guest": 91}}}}, "HSE06": {"moments_and_shares": "Hirshfeld's and Voronoi's, in our DFT code", "nearest_atoms_of_the_replaced_atom_Å": {"O": [2.1, 2.1, 2.1, 2.1, 2.1, 2.1]}, "by_charge": {"+2": {"nearest_atoms_Å": {"O": [1.98, 1.98, 1.98, 1.98, 1.98, 1.98]}, "guest_off_its_site_Å": 0.0, "largest_move_of_a_host_atom_Å": 0.13, "the_cell's_moment_μB": 0, "highest_filled_orbital": {"eV": -0.29, "percent_on_the_guest": 0}, "lowest_empty_orbital": {"eV": 4.59, "percent_on_the_guest": 76}}, "+1": {"nearest_atoms_Å": {"O": [2.01, 2.01, 2.08, 2.08, 2.09, 2.09]}, "guest_off_its_site_Å": 0.0, "largest_move_of_a_host_atom_Å": 0.09, "the_cell's_moment_μB": 1, "moment_on_the_guest_μB": 0.84, "highest_filled_orbital": {"eV": 2.83, "percent_on_the_guest": 77}, "lowest_empty_orbital": {"eV": 5.96, "percent_on_the_guest": 76}}, "0": {"nearest_atoms_Å": {"O": [2.15, 2.15, 2.16, 2.16, 2.16, 2.16]}, "guest_off_its_site_Å": 0.0, "largest_move_of_a_host_atom_Å": 0.06, "the_cell's_moment_μB": 2, "moment_on_the_guest_μB": 1.6, "highest_filled_orbital": {"eV": 4.53, "percent_on_the_guest": 77}, "lowest_empty_orbital": {"eV": 7.25, "percent_on_the_guest": 3}}}}, "DD-RSH-CAM": {"moments_and_shares": "Hirshfeld's and Voronoi's, in our DFT code", "nearest_atoms_of_the_replaced_atom_Å": {"O": [2.1, 2.1, 2.1, 2.1, 2.1, 2.1]}, "by_charge": {"+2": {"nearest_atoms_Å": {"O": [1.97, 1.97, 1.97, 1.97, 1.97, 1.97]}, "guest_off_its_site_Å": 0.0, "largest_move_of_a_host_atom_Å": 0.14, "the_cell's_moment_μB": 0, "highest_filled_orbital": {"eV": -0.3, "percent_on_the_guest": 0}, "lowest_empty_orbital": {"eV": 7.25, "percent_on_the_guest": 75}}, "+1": {"nearest_atoms_Å": {"O": [2.01, 2.01, 2.09, 2.09, 2.09, 2.09]}, "guest_off_its_site_Å": 0.0, "largest_move_of_a_host_atom_Å": 0.09, "the_cell's_moment_μB": 1, "moment_on_the_guest_μB": 0.86, "highest_filled_orbital": {"eV": 2.02, "percent_on_the_guest": 75}, "lowest_empty_orbital": {"eV": 8.71, "percent_on_the_guest": 74}}, "0": {"nearest_atoms_Å": {"O": [2.16, 2.16, 2.16, 2.16, 2.16, 2.16]}, "guest_off_its_site_Å": 0.0, "largest_move_of_a_host_atom_Å": 0.06, "the_cell's_moment_μB": 2, "moment_on_the_guest_μB": 1.64, "highest_filled_orbital": {"eV": 4.28, "percent_on_the_guest": 78}, "lowest_empty_orbital": {"eV": 9.29, "percent_on_the_guest": 1}}, "-1": {"nearest_atoms_Å": {"O": [2.25, 2.25, 2.25, 2.25, 2.25, 2.25]}, "guest_off_its_site_Å": 0.0, "largest_move_of_a_host_atom_Å": 0.15, "the_cell's_moment_μB": 3, "moment_on_the_guest_μB": 2.24, "highest_filled_orbital": {"eV": 6.24, "percent_on_the_guest": 74}, "lowest_empty_orbital": {"eV": 9.33, "percent_on_the_guest": 2}}}}}, "structure": {"host": {"relaxed_in": "r²SCAN", "relaxed_by": "our DFT code", "cell": {"a": 4.204}, "sites": [["Mg", "4a", 0, 0, 0], ["O", "4b", 0.5, 0.5, 0.5]], "starting_structure": "a measured one from the Crystallography Open Database"}, "defect_in_r²SCAN": {"supercell_vectors_Å": [[-6.306, 4.204, 6.306], [-6.306, -6.306, 4.204], [6.306, 4.204, 6.306]], "the_16_nearest_atoms_from_the_guest_by_charge_Å": {"+2": [["O", -1.99, 0.0, 0.0], ["O", 0.0, 1.99, 0.0], ["O", 1.99, 0.0, 0.0], ["O", 0.0, 0.0, 1.99], ["O", 0.0, -1.99, 0.0], ["O", 0.0, 0.0, -1.99], ["Mg", 0.0, -2.13, -2.14], ["Mg", 2.14, -2.14, 0.0], ["Mg", 0.0, 2.14, -2.13], ["Mg", 0.0, -2.14, 2.13], ["Mg", -2.14, -2.14, 0.0], ["Mg", 2.14, 0.0, -2.14], ["Mg", -2.14, 0.0, -2.14], ["Mg", 0.0, 2.14, 2.14], ["Mg", 2.14, 0.0, 2.14], ["Mg", -2.14, 0.0, 2.14]], "+1": [["O", 0.0, 0.0, 2.02], ["O", 0.0, 0.0, -2.02], ["O", -2.1, 0.0, 0.0], ["O", 0.0, 2.1, 0.0], ["O", 2.1, 0.0, 0.0], ["O", 0.0, -2.1, 0.0], ["Mg", -2.12, 2.12, 0.0], ["Mg", 2.12, 2.12, 0.0], ["Mg", 2.12, -2.12, 0.0], ["Mg", -2.12, -2.12, 0.0], ["Mg", 0.0, 2.14, 2.12], ["Mg", 0.0, -2.14, -2.12], ["Mg", -2.14, 0.0, 2.12], ["Mg", 0.0, 2.14, -2.12], ["Mg", 0.0, -2.14, 2.12], ["Mg", -2.14, 0.0, -2.12]], "0": [["O", 0.0, 0.0, 2.17], ["O", 0.0, 0.0, -2.17], ["O", -2.17, 0.0, 0.0], ["O", 0.0, 2.17, 0.0], ["O", 2.17, 0.0, 0.0], ["O", 0.0, -2.17, 0.0], ["Mg", -2.11, -2.11, 0.0], ["Mg", 2.11, 2.11, 0.0], ["Mg", 0.0, 2.11, 2.11], ["Mg", 0.0, -2.11, -2.11], ["Mg", -2.11, 0.0, 2.11], ["Mg", 2.11, 0.0, -2.11], ["Mg", 0.0, 2.11, -2.11], ["Mg", 0.0, -2.11, 2.11], ["Mg", -2.11, 2.11, 0.0], ["Mg", 2.11, -2.11, 0.0]]}}}, "notes": {"on all the methods": ["Charges from +2 to −2 were calculated, in a supercell of 78 atoms whose images lie 9.9 Å apart. There, at one mean-value k-point, away from Γ, VASP relaxed 34 defect structures with PBEsol, and then, with r²SCAN, the best at each charge that the defect held. A relaxation stops, often at its first step in the second functional, once it is predicted to gain under 4 meV more in the first or 8 meV in the second (16 after its first step), and that gain is counted. One that runs out of steps may have up to 50 meV left. The size correction (after Kumagai and Oba) uses a static permittivity of 9.8. Of the structures in PBEsol, 16 began from random distortions, at charges of +2, +1, 0 and −1. Where PBEsol left other forms near the best there, the lowest few were relaxed in r²SCAN too. That stage found no clearly lower state that is counted.", "Only the nearest neighbours are listed, so longer bonds may be left out.", "Every value leaves out spin–orbit coupling, which in r²SCAN hardly changes the host's gap.", "The host was relaxed with its symmetry kept. On a coarser k-mesh that both codes took, VASP's gap with the supercell's PAW files differs from our DFT code's in HSE06 by −0.033 eV (−0.5%), and in DD-RSH-CAM by −0.105 eV (−1.2%). The conduction-band bottom is set by our DFT code's gap, so depths below it from VASP's cells would change by as much against VASP's own.", "DD-RSH-CAM's share of exact exchange comes from the electronic permittivity in r²SCAN, and wasn't made self-consistent. Fitted to the screening in the random-phase approximation on r²SCAN's bands, its inverse range is 1.47 Å⁻¹.", "The search can still miss a lower structure. In 91 settled defects of a random sample, twelve further random starting structures at each charge that they held lowered the least energy at some Fermi level by over 0.1 eV in 11, in r²SCAN's first supercell. The median of those falls was 0.4 eV (17% of the gap), and the largest 1.9 eV. Counting unstable charges too, 27 of 424 states fell by over 0.1 eV. This record's values include no such further random structures.", "To scale any error here, 0.1 eV is 1.5% of this crystal's gap in HSE06. The tests and other runs of ours that the methods' notes cite mostly used earlier builds of the programs."], "on r²SCAN": ["Aligned by the mean electrostatic potential, HSE06's valence-band top lies 0.84 eV below r²SCAN's, and its conduction-band bottom 0.04 eV above r²SCAN's, whose gap is 5.66 eV with the supercell's settings. Unless it is said below, a deep level stays put while those edges move, so its depth changes by that edge's shift.", "With r²SCAN, VASP also relaxed the states that are stable or nearly so in a larger supercell, of 160 atoms whose images lie 12.6 Å apart, and corrected them likewise. That changed their energies by −0.10 eV at +2, −0.01 eV at +1, 0.00 eV at 0 and −0.02 eV at −1. The results include those changes, while the structures and the relaxation that follows a capture are the first cell's. Any other charge takes the change of the nearest one that was repeated. Counting from the valence-band top, the first cell alone gave (+2/+1) at 3.31 eV; (+1/0) at 4.99 eV.", "No negative state was found to be stable in the gap (though the crossing (0/−1) lies only 0.25 eV inside the conduction band).", "At a charge of +2, it has 6 O at 1.99 Å, where Mg had 6 O at 2.10 Å. At a charge of +1, with one unpaired electron and 92% of the atoms' spin on one Ti, it has 6 O at 2.02 to 2.10 Å, where Mg had 6 O at 2.10 Å. At a charge of 0, with two unpaired electrons and 96% of the atoms' spin on one Ti, it has 6 O at 2.17 Å, where Mg had 6 O at 2.10 Å.", "At a charge of +1 the defect can capture a hole from the valence-band top, which frees 3.40 eV. The atoms then move, by 1.0 amu^½ Å in mass-weighted distance, and give 1.13 eV to phonons, so the emission peaks at 2.26 eV. Of that relaxation, 0.48 eV is the correction for the cell's size, mostly for the ions' polarisation beyond it. The motion and its forces are only those within the cell. By the forces that set off that motion, the phonons' mean energy is 76 meV, and so the Huang–Rhys factor is 15. That makes the band 0.69 eV wide at half its height in the cold, and 0.73 eV at 300 K. The two states' parabolas cross 1.1 eV up, which is the classical barrier to capture without light. Any error in HSE06's gap passes into these energies. Stiff modes rule the phonons' mean energy, so the Huang–Rhys factor is a lower bound. This isn't the light of a transition within Ti's own d or f shells, which wasn't calculated. The hole is taken from its band's edge, though by this method it first traps itself in this crystal, by 0.33 eV, which would lower the zero-phonon line by as much. In our tests of an earlier version of this method in GaN, emission peaks were 0.15 to 0.9 eV too low, or 4 to 26% of its gap.", "Where Ti has a partly filled d or f shell, its levels are less sure, since r²SCAN misplaces such a shell.", "O₂ is taken as no richer than at 1000 K and 1 bar, and all else is at 0 K. With the Fermi level less than 3.54 eV above the valence-band top its energy is below zero, so it would form until it had pushed the Fermi level back.", "HSE06 often makes so wide a gap too narrow, by a few tenths of an eV or, in the widest, by over 2 eV, so levels may lie further from one edge or both than is given, and one just inside the true gap may be missed. The edges' error also passes into the formation energies of charged states, and of those with a shallow or localised carrier.", "The chemical potentials rest on energies at 0 K in r²SCAN, by our DFT code, of the elements, the host and any competing phases, each relaxed within its symmetry and searched for lower magnetic states in small cells. Those phases were picked from lists of known and predicted crystals by earlier calculations and learned potentials' estimates, so one may have been missed. Unmeasured cells that seem to be only the host with a little of the guest weren't counted.", "The formation energy depends only on the difference between the two chemical potentials, and other pairs may give the same."], "on HSE06": ["Our DFT code then relaxed the perfect cell and four of the defect's structures in HSE06, on the same lattice. The perfect cell's atoms hardly moved. The valence-band top is the perfect cell's highest level, moved by HSE06's step from its k-point to the true top, and the gap of 6.5 eV is HSE06's by our DFT code.", "At each structure's end our DFT code searched for a lower electronic state, with the net spin free. The atoms were held in that search, so it can miss a state that is lower only once they have moved. For the states that count it found none more than 0.03 eV lower.", "With r²SCAN, VASP also relaxed the states that are stable or nearly so in a larger supercell, of 160 atoms whose images lie 12.6 Å apart, and corrected them likewise. That changed their energies by −0.10 eV at +2, −0.01 eV at +1, 0.00 eV at 0 and −0.02 eV at −1. HSE06 wasn't run in that cell, and its energies at those charges are given the same changes. Any other charge takes the change of the nearest one that was repeated.", "As the Fermi level rises through the gap, the defect's charge goes from +2 to +1, then 0. (+2/+1) lies 3.06 eV above the valence-band top and 3.48 eV below the conduction-band bottom. (+1/0) lies 4.94 eV above the valence-band top and 1.60 eV below the conduction-band bottom. No negative state was found to be stable in the gap (though the crossing (0/−1) lies only 0.30 eV inside the conduction band).", "Counting from the valence-band top, the study from r²SCAN's energies, in the same gap, has (+2/+1) at 3.40 eV; (+1/0) at 5.00 eV.", "At a charge of +2, it has 6 O at 1.98 Å, where Mg had 6 O at 2.10 Å. At a charge of +1, with one unpaired electron and 84% of the atoms' spin on one Ti, it has 6 O at 2.01 to 2.09 Å, where Mg had 6 O at 2.10 Å. At a charge of 0, with two unpaired electrons and 80% of the atoms' spin on one Ti, it has 6 O at 2.16 Å, where Mg had 6 O at 2.10 Å.", "The defect's own relaxation in HSE06 gained 0.01 eV at +2, 0.00 eV at +1, 0.02 eV at 0 and 0.01 eV at −1.", "At a charge of +2 the defect can capture an electron from the conduction-band bottom, which frees 3.48 eV. The atoms then move, by 1.0 amu^½ Å in mass-weighted distance, and give 1.32 eV to phonons, so the emission peaks at 2.16 eV. Of that relaxation, 0.54 eV is the correction for the cell's size, mostly for the ions' polarisation beyond it. The motion and its forces are only those within the cell. By the forces that set off that motion, the phonons' mean energy is 82 meV, and so the Huang–Rhys factor is 16. That makes the band 0.78 eV wide at half its height in the cold, and 0.81 eV at 300 K. The two states' parabolas cross 0.88 eV up, which is the classical barrier to capture without light. Any error in HSE06's gap passes into these energies. Stiff modes rule the phonons' mean energy, so the Huang–Rhys factor is a lower bound. This isn't the light of a transition within Ti's own d or f shells, which wasn't calculated. This hybrid's light, as it's calculated here, wasn't checked against measurement.", "Where Ti has a partly filled d or f shell, its levels are less sure, since its starting structures and spins come from semilocal functionals, and a hybrid too can misplace such a shell.", "HSE06 often makes so wide a gap too narrow, by a few tenths of an eV or, in the widest, by over 2 eV, so levels may lie further from one edge or both than is given, and one just inside the true gap may be missed."], "on DD-RSH-CAM": ["Our DFT code then relaxed the perfect cell and four of the defect's structures in DD-RSH-CAM, on the same lattice. The perfect cell's atoms hardly moved. The valence-band top is the perfect cell's highest level, moved by DD-RSH-CAM's step from its k-point to the true top, and the gap of 8.5 eV is DD-RSH-CAM's by our DFT code. DD-RSH-CAM's share of exact exchange falls from 100% at short range to 33% at long range, which is the inverse of the crystal's electronic permittivity, and is half way between at 0.3 Å.", "At each structure's end our DFT code searched for a lower electronic state, with the net spin free. The atoms were held in that search, so it can miss a state that is lower only once they have moved. For the states that count it found none more than 0.03 eV lower.", "With r²SCAN, VASP also relaxed the states that are stable or nearly so in a larger supercell, of 160 atoms whose images lie 12.6 Å apart, and corrected them likewise. That changed their energies by −0.10 eV at +2, −0.01 eV at +1, 0.00 eV at 0 and −0.02 eV at −1. DD-RSH-CAM wasn't run in that cell, and its energies at those charges are given the same changes. Any other charge takes the change of the nearest one that was repeated.", "As the Fermi level rises through the gap, the defect's charge goes from +2 to +1, then 0, then −1. (+2/+1) lies 4.04 eV above the valence-band top and 4.49 eV below the conduction-band bottom. (+1/0) lies 6.23 eV above the valence-band top and 2.29 eV below the conduction-band bottom. (0/−1) lies 8.52 eV above the valence-band top and 0.01 eV below the conduction-band bottom.", "Counting from the valence-band top, the study from r²SCAN's energies, in HSE06's gap of 6.5 eV, has (+2/+1) at 3.40 eV; (+1/0) at 5.00 eV. That puts (+2/+1) 3.14 eV and (+1/0) 1.54 eV below HSE06's conduction-band bottom.", "At a charge of +2, it has 6 O at 1.97 Å, where Mg had 6 O at 2.10 Å. At a charge of +1, with one unpaired electron and 85% of the atoms' spin on one Ti, it has 6 O at 2.01 to 2.09 Å, where Mg had 6 O at 2.10 Å. At a charge of 0, with two unpaired electrons and 83% of the atoms' spin on one Ti, it has 6 O at 2.16 Å, where Mg had 6 O at 2.10 Å. At a charge of −1, with three unpaired electrons and 74% of the atoms' spin on one Ti, it has 6 O at 2.25 Å, where Mg had 6 O at 2.10 Å.", "The defect's own relaxation in DD-RSH-CAM gained 0.05 eV at +2, 0.01 eV at +1, 0.02 eV at 0 and 0.01 eV at −1.", "At a charge of +2 the defect can capture an electron from the conduction-band bottom, which frees 4.49 eV. The atoms then move, by 1.1 amu^½ Å in mass-weighted distance, and give 1.47 eV to phonons, so the emission peaks at 3.02 eV. Of that relaxation, 0.54 eV is the correction for the cell's size, mostly for the ions' polarisation beyond it. The motion and its forces are only those within the cell. By the forces that set off that motion, the phonons' mean energy is 84 meV, and so the Huang–Rhys factor is 17. That makes the band 0.83 eV wide at half its height in the cold, and 0.86 eV at 300 K. The two states' parabolas cross 1.5 eV up, which is the classical barrier to capture without light. Any error in DD-RSH-CAM's gap passes into these energies. Stiff modes rule the phonons' mean energy, so the Huang–Rhys factor is a lower bound. This isn't the light of a transition within Ti's own d or f shells, which wasn't calculated. This hybrid's light, as it's calculated here, wasn't checked against measurement.", "Where Ti has a partly filled d or f shell, its levels are less sure, since its starting structures and spins come from semilocal functionals, and a hybrid too can misplace such a shell.", "The level (0/−1) lies so near the conduction-band bottom that the charge −1 may not be stable. In our tests on oxides of Zn, Cd or main-group metals, DD-RSH-CAM's gap was usually wider than the measured one, in nine of them by 0.7 eV on average. So this gap may be too wide, and levels may lie nearer one edge or both than is given."]}, "run_times": ["HSE06 single point, with a search for lower states, in our DFT code, 2 runs (78 atoms): 170 to 1,281 s each on 8 vCPUs (AMD EPYC).", "HSE06 relaxation, with a search for lower states, in our DFT code, 5 runs (78 atoms): 87 to 1,506 s each on 8 vCPUs (AMD EPYC, Intel Xeon).", "HSE06 band edges of the host in our DFT code (2 atoms): 5 s on 16 vCPUs (AMD EPYC).", "DD-RSH-CAM single point, with a search for lower states, in our DFT code, 2 runs (78 atoms): 275 to 2,562 s each on 8 vCPUs (AMD EPYC).", "DD-RSH-CAM relaxation, with a search for lower states, in our DFT code, 5 runs (78 atoms): 150 to 2,649 s each on 8 vCPUs (AMD EPYC, Intel Xeon).", "DD-RSH-CAM band edges of the host in our DFT code (2 atoms): 6 s on 16 vCPUs (AMD EPYC).", "HSE06 single point of a reference in our DFT code, 2 runs (2 atoms): 24 to 37 s each on 8 vCPUs (AMD EPYC).", "r²SCAN single point, with a search for lower states, in our DFT code, 4 runs (78 atoms): 38 to 131 s each on 8 vCPUs (AMD EPYC, Intel Xeon).", "r²SCAN single point of a reference in our DFT code, 2 runs (2 atoms): 4 to 6 s each on 8 vCPUs (AMD EPYC).", "G₀W₀ of the host in our DFT code (2 atoms): 4 s on 32 vCPUs (AMD EPYC).", "G₀W₀ of a doped supercell in our DFT code (78 atoms): 41 s on 16 vCPUs (AMD EPYC)."]}